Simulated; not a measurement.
{"formula": "Y6Mg5Sb", "space_group": "Cmmm", "property": "orbital make-up of the electronic states", "method": {"name": "r²SCAN, with Löwdin's projections of the states", "program": "our DFT code", "known_error": "In our tests on 61 crystals, our DFT code and VASP agreed within 0.05 eV on a centre and 1 point on a share nine times in ten, but another choice of orbitals often changes a share by 10 to 60% of itself, and typically moves a centre by 0.1 eV, or by 0.3 for an early metal's d and 0.7 for a metal's p."}, "notes": ["Our DFT code projects the states on free atoms' orbitals, made orthogonal by Löwdin's method, and our own script averages over energy, so counts and shares are approximate.", "A shell's centre is the mean energy of the middle 80% of its filled states, over all its element's atoms, and its marks are the means around their 10% and 90% points. Its count includes its share of the bonds, so a formally empty shell has one too.", "Energies are from the Fermi level, and states are counted down to −17 eV. A shell may have gaps between its marks, so its centre is a mean and needn't be a level. Weight in a distant band can pull a mark far out, and the centre too.", "Densities of states are of both spins, and are converged to about 5%, except beside narrow peaks and in dips. Those at the Fermi level are averaged over about 0.1 eV, so beside a steep edge they take in its tail.", "The rest of the states lies in shells that aren't named, such as most elements' outer s, or in no orbital, as between the atoms. Most metals' empty p shells aren't projected on, so their neighbours' counts and shares take in part of that weight.", "The d shell of Y is wide enough to take in part of the neighbours' states, so its weight in the filled states and at the Fermi level can be too high.", "These states are calculated without spin–orbit coupling, which would split Sb 5p."], "values": {"filled_shells": {"Y 4d": {"electrons_per_atom": 2.5, "centre_eV": -1.26, "lower_mark_eV": -3.3, "upper_mark_eV": -0.2}, "Sb 5s": {"electrons_per_atom": 1.5, "centre_eV": -9.92, "lower_mark_eV": -10.0, "upper_mark_eV": -8.4}, "Sb 5p": {"electrons_per_atom": 3.9, "centre_eV": -3.21, "lower_mark_eV": -4.5, "upper_mark_eV": -1.5}}, "states_at_the_fermi_level_per_eV_per_atom": 0.78, "mean_states_per_eV_per_atom_in_ranges_from_the_fermi_level": {"−1.5 to 0 eV": 0.75, "−0.3 to 0 eV": 1.02, "0 to 0.3 eV": 0.57, "0 to 1.5 eV": 0.83}, "shares_at_the_fermi_level_percent": {"Y 4d": 79, "Sb 5p": 2, "the rest": 19}, "states_at_the_fermi_level_per_eV_per_atom_of_its_element": {"Y 4d": 1.23, "Sb 5s": 0.006, "Sb 5p": 0.15}}, "structure": {"cell": {"a": 5.37, "b": 16.169, "c": 7.479}, "sites": [["Y", "4k", 0, 0, 0.254], ["Y", "8n", 0, 0.3347, 0.2476], ["Mg", "2b", 0.5, 0, 0], ["Mg", "4i", 0, 0.1651, 0], ["Mg", "4j", 0, 0.1761, 0.5], ["Sb", "2c", 0.5, 0, 0.5]], "relaxed_in": "r²SCAN", "starting_structure": "a calculated one from the Alexandria database"}, "ground_state": {"method": "r²SCAN", "program": "our DFT code", "energy_above_hull_meV_per_atom": 41, "magnetic_order": "none"}, "notes_on_the_results": {"notes": ["Within 1.5 eV of the Fermi level the density of states, per eV and atom and averaged over about 0.1 eV, is highest (1.18) at +1.35 eV. Within 1.5 eV of the Fermi level it is lowest (0.45) at +0.25 eV."]}, "run_times": {"this_property": ["Our DFT code, r²SCAN single point with density of states (12 atoms, 245 k-points, 1,521-point k-mesh for the density of states): 52 s on 16 vCPUs (AMD EPYC)."]}}